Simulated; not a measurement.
{"property": "core-level binding energies and their shifts (XPS)", "surface": "bare C54-TiSi₂(001)", "species": "BF3 (boron trifluoride), adsorbed whole. 2 of its F are each bonded to 1 Ti of the surface; its B is bonded to 1 Si of the surface.", "structure_from": "r²SCAN+rVV10 in our DFT code relaxed it, after a search with a learned potential. It's the lowest structure found in which the adsorbate stays whole, and its reactions, which may lead lower, weren't searched for. In that functional it lies at -1.17 eV from the clean slab and the free adsorbate.", "series": ["Core levels after adsorption of compounds of B on bare C54-TiSi₂(001), changing the ligands", "Core levels after adsorption of the compounds MF3 on bare C54-TiSi₂(001), changing the central atom M", "Core levels after adsorption of BF3 on bare silicides and aluminides, changing the compound"], "slab": "The slab was cut from the bulk crystal, with 4 atomic layers. The lowest 2 are held at the bulk's places. Here its cell has 32 Ti, 64 Si, B and 3 F in all, on 1.57 nm², which makes 0.64 of the added species per nm². This four-layer slab takes a slight (2×1) distortion, which is calculated and not a measured one. The clean face is metastable, as a rearranged form of a slab of 96 atoms lies about 1.1 eV lower in r²SCAN+rVV10.", "definition": "A binding energy is the energy that takes one electron out of that atom's core shell, with the other electrons relaxed and the nuclei held, as in the main line of an X-ray photoelectron spectrum (XPS). It counts from the Fermi level. For a shift from a gas, the clean face's work function is added. A shift is this line less the other, so that a positive one is a higher binding energy. Its initial-state part is the change in the depth of the shell's Kohn–Sham level without a hole, and its final-state part is the rest, which is negative where the hole is better screened. Satellites, multiplets and vibrations are left out.", "method": "Plane-wave PAW DFT in VASP 6.6.1, in r²SCAN, RPBE and PBEsol, all on that one structure, with a cutoff of 450 eV, real-space projectors, Gaussian smearing of 0.15 eV, a Γ-centred 3×3 mesh, and the Coulomb kernel cut off across the vacuum. The PAW files are Ti_sv, Si_GW, B and F. Each energy is the difference of two self-consistent total energies, with and without the hole (ΔSCF). The hole is spherical and has no spin, and the rest of the core is frozen. The runs have no spin. The electron goes to the Fermi level. Our own classical correction, for a charge and its mirror image with the calculated dipole, takes out the repulsion of the hole's periodic images. Charges are Bader's, from critic2, and count the hole's own. They're only a rough guide to a shift, since a hole makes its atom's basin swell, and the border between two atoms of one element moves easily. So a species' gain of Bader electrons overstates what the hole draws from the slab, most of all where its atom is bonded to the surface. A bond here is a distance within about 0.4 Å of the sum of two covalent radii.", "scale": "The calculation gives only differences, so each functional is made to match one measured line of each element, which no shift depends on: B 1s at 199.98 eV in BCl3 gas (as given by Beach, 1985); F 1s at 694.31 eV in HF gas (as given by Beach, 1985); Ti 2p3/2 at 453.8 eV from the Fermi level in titanium (as given by the X-Ray Data Booklet); Si 2p3/2 at 107.1 eV in SiH4 gas (our estimate from the 107.3 eV that Ozaki et al., 2016 give for Si 2p, which we take for the doublet's centre).", "known_errors": "Our lab check was on faces of metals, clean and with atoms or small molecules. r²SCAN missed 19 measured shifts of the substrate's own top atoms by 0.07 eV on average, or 20% of their mean size (RPBE by 0.06 eV and PBEsol by 0.06 eV), and by 0.1 at most, and had the right sign in 15 of the 15 of 0.2 eV or more. It missed 34 binding energies by 0.20 eV on average, or 0.05% (RPBE by 0.26 eV and PBEsol by 0.27 eV), and by 0.7 at most. In a change of those from one species or surface to another it missed by 0.29 eV, or 23% of the changes' mean size. That met our own marks. It had no case like this one, with such a species on this sort of substrate, so these values' errors may be larger. The scale of Ti is set in a metallic crystal, and carries over to other materials less well. On such scales r²SCAN's binding energies of gases were off from measurements by -0.1 to +0.1 eV for Sn, -1.2 to -0.3 eV for Ti, -1.1 to -0.3 eV for Cr, +0.3 to +0.4 eV for Fe and +0.2 to +0.9 eV for Co (at most 0.3%), and no other element was tested. A distance between such a line and another element's has that error too, and shifts between like compounds should be surer. On the molecules by which we chose the PAW files, r²SCAN's shifts differed on average from those of all-electron PySCF, whose whole core relaxes, by 0.10 eV for B (3%; 5 molecules; 0.12 eV in the final-state part alone), 0.03 eV for F (3%; 8 molecules; 0.01 eV in the final-state part alone), 0.09 eV for Ti (3%; 3 molecules; 0.10 eV in the final-state part alone) and 0.18 eV for Si (7%; 6 molecules; 0.11 eV in the final-state part alone). In tests on Al, Cu or Ru, a line moved by 0.02 eV on average and 0.07 at most with the holes twice as far apart, at the same coverage (6 holes, in PBEsol); by 0.01 eV on average and 0.02 at most with a finer k-mesh (6 holes, in PBEsol); by 0.04 eV on average and 0.14 at most with a cutoff of 600 eV and exact projectors (6 holes, in r²SCAN). At the top of a tall species the holes' distance moved one by 0.11 eV. No thicker slab of a metal was tested. No shift of a surface species from a free molecule was checked against measurements, and such a one also has the error of the face's vacuum level. The lines are for this coverage, and include the field of the species in the other cells. In three PBEsol tests outside metals, a quarter of the coverage moved a line by 0.14 to 0.37 eV, or 14 to 27% of the species' change to the vacuum level. A line also depends on its structure: bonds 0.02 Å shorter moved one molecule's Hf 4f by 0.22 eV.", "substrate": {"about": "Its own lines are of a hole in a supercell of 108 atoms of the bulk crystal, at the slab's calculated lattice. The scales' crystals have lattices of their own, so even a pure metal's line can differ a little from the one that sets its scale.", "binding_energy_eV": {"Ti 2p3/2": {"r²SCAN": 453.35, "RPBE": 453.39, "PBEsol": 453.36}, "Si 2p3/2": {"r²SCAN": 98.97, "RPBE": 99.08, "PBEsol": 99.16}}, "clean_face's_work_function_eV": {"r²SCAN": 3.76, "RPBE": 3.66, "PBEsol": 3.84}, "work_function_with_the_species_in_r²SCAN_eV": 4.26}, "lines": [{"line": "B 1s", "atom": "B1", "which_is": "B in BF3, bonded to 3 F, and to Si of the surface", "atoms_like_it_with_itself": 1, "bond_lengths_ang": {"F": [1.35, 1.48, 1.49], "surface Si": [2.06]}, "height_over_the_clean_face's_outermost_heavy_atom_ang": 1.9, "binding_energy_eV": {"r²SCAN": 192.45, "RPBE": 192.65, "PBEsol": 192.57}, "shifts": [{"from": "free BF3's B bonded to 3 F", "eV": {"r²SCAN": -6.7, "RPBE": -6.46, "PBEsol": -6.33}, "initial-state_part_in_r²SCAN_eV": -2.0, "final-state_part_in_r²SCAN_eV": -4.7}], "in_r²SCAN": {"bader_charge_without_and_with_the_hole_e": [1.35, 1.12], "species'_gain_of_bader_electrons_with_the_hole": 0.68, "correction_for_the_hole's_images_already_included_eV": -0.02}}, {"line": "F 1s", "atom": "F2", "which_is": "F in BF3, bonded to B, and to Ti of the surface", "atoms_like_it_with_itself": 2, "bond_lengths_ang": {"B": [1.49], "surface Ti": [2.2]}, "height_over_the_clean_face's_outermost_heavy_atom_ang": 2.0, "binding_energy_eV": {"r²SCAN": 686.17, "RPBE": 686.05, "PBEsol": 686.17}, "shifts": [{"from": "free BF3's F bonded to B", "eV": {"r²SCAN": -4.87, "RPBE": -4.91, "PBEsol": -4.77}, "initial-state_part_in_r²SCAN_eV": -1.07, "final-state_part_in_r²SCAN_eV": -3.8}], "in_r²SCAN": {"bader_charge_without_and_with_the_hole_e": [-0.84, -0.07], "species'_gain_of_bader_electrons_with_the_hole": 0.47, "correction_for_the_hole's_images_already_included_eV": -0.02}}, {"line": "F 1s", "atom": "F3", "which_is": "F in BF3, bonded to B", "atoms_like_it_with_itself": 1, "bond_lengths_ang": {"B": [1.35]}, "height_over_the_clean_face's_outermost_heavy_atom_ang": 3.0, "binding_energy_eV": {"r²SCAN": 686.17, "RPBE": 686.12, "PBEsol": 686.18}, "shifts": [{"from": "free BF3's F bonded to B", "eV": {"r²SCAN": -4.88, "RPBE": -4.84, "PBEsol": -4.76}, "initial-state_part_in_r²SCAN_eV": -2.04, "final-state_part_in_r²SCAN_eV": -2.84}], "in_r²SCAN": {"bader_charge_without_and_with_the_hole_e": [-0.84, -0.03], "species'_gain_of_bader_electrons_with_the_hole": 0.49, "correction_for_the_hole's_images_already_included_eV": -0.07}}, {"line": "Ti 2p3/2", "atom": "Ti4", "which_is": "surface Ti bonded to 8 Si, and to F of the species", "atoms_like_it_with_itself": 2, "bond_lengths_ang": {"Si": "2.59 to 2.85", "species F": [2.2]}, "height_over_the_clean_face's_outermost_heavy_atom_ang": 0.1, "binding_energy_eV": {"r²SCAN": 454.13, "RPBE": 454.11, "PBEsol": 454.08}, "shifts": [{"from": "the substrate's own line", "eV": {"r²SCAN": 0.78, "RPBE": 0.72, "PBEsol": 0.72}, "initial-state_part_in_r²SCAN_eV": 1.17, "final-state_part_in_r²SCAN_eV": -0.39}], "in_r²SCAN": {"bader_charge_without_and_with_the_hole_e": [1.34, 0.94], "correction_for_the_hole's_images_already_included_eV": 0.0}}, {"line": "Si 2p3/2", "atom": "Si5", "which_is": "surface Si bonded to 2 Si and 4 Ti, and to B of the species", "atoms_like_it_with_itself": 1, "bond_lengths_ang": {"Si": [2.51, 2.52], "Ti": [2.6, 2.68, 2.79, 2.85], "species B": [2.06]}, "height_over_the_clean_face's_outermost_heavy_atom_ang": 0.0, "binding_energy_eV": {"r²SCAN": 98.8, "RPBE": 98.92, "PBEsol": 99.01}, "shifts": [{"from": "the substrate's own line", "eV": {"r²SCAN": -0.17, "RPBE": -0.16, "PBEsol": -0.15}, "initial-state_part_in_r²SCAN_eV": -0.22, "final-state_part_in_r²SCAN_eV": 0.05}], "in_r²SCAN": {"bader_charge_without_and_with_the_hole_e": [-0.03, -1.04], "correction_for_the_hole's_images_already_included_eV": 0.0}}], "agreement_of_the_functionals": {"shifts_whose_sign_they_agree_on": 5, "shifts_whose_sign_they_disagree_on": 0, "their_mean_span": "0.14 eV, or 4% of the shifts' mean size"}, "clean_face's_top_atoms'_binding_energies_in_r²SCAN_eV": ["Si bonded to 2 Si and 4 Ti, 0.1 Å deep: 99.04", "Ti bonded to 8 Si, 0.1 Å deep: 453.74", "Ti bonded to 10 Si, 2.2 Å deep: 453.35", "Ti bonded to 10 Si, 2.1 Å deep: 453.68", "Si bonded to 2 Si and 5 Ti, 2.2 Å deep: 99.11"], "structure": {"about": "In Å, with z along the outward normal. The atoms with lines are numbered, and the rest of the species and the slab's nearest atoms follow.", "cell_ang": [[12.547, 0.0, 0.0], [-1.763, 12.492, 0.0], [0.0, 0.0, 20.0]], "atoms": ["B1 0.00 0.00 0.00", "F2 -0.83 -1.23 0.04", "F3 -0.28 0.74 1.09", "Ti4 -1.91 -1.56 -1.85", "Si5 -0.30 0.79 -1.88", "F 1.42 -0.41 0.07", "Ti 2.38 0.00 -1.85", "Si -0.64 1.88 -4.11", "Si -2.81 0.94 -1.99", "Si -1.53 -2.87 -4.06", "Ti -1.20 3.23 -2.01", "Si 1.50 2.72 -1.94", "Si -2.49 -0.25 -4.09", "Ti 0.22 -0.74 -4.02", "Si -3.77 -3.49 -1.94", "Si -4.63 -1.09 -1.94", "Si 0.77 -2.32 -2.15", "Si -1.10 -4.24 -1.93", "Si 1.97 1.37 -4.05", "Ti -4.27 -2.31 -4.15", "Si 3.31 -2.43 -2.01"]}, "run_times": ["the ground state of a slab in VASP, in PBEsol and then RPBE and then r²SCAN (100 atoms): 2,929 s on 16 vCPUs (Intel Xeon).", "a core hole of a slab in VASP, in PBEsol and then RPBE and then r²SCAN, 5 runs (100 atoms): 2,066 to 3,671 s each on 16 vCPUs (AMD EPYC, Intel Xeon)."]}